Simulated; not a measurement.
{"formula": "RbNa2AcCl6", "space_group": "R3", "property": "band gap", "method": {"name": "HSE06, without phonons or spin–orbit coupling, but for the values that name the coupling", "program": "dft"}, "notes": ["The change that spin–orbit coupling makes to the gap is from HSE06 made self-consistent with it.", "Coordinates of k are in the reciprocal axes of the conventional cell."], "values": {"band_gap_eV": 6.48, "gap_type": "indirect", "valence_top_at": "zone-boundary point k = (0, 0.5, 1)", "conduction_bottom_at": "Γ", "least_direct_gap_eV": 6.53, "least_direct_gap_at": "Γ", "band_gap_with_spin_orbit_eV": 6.47, "gap_type_with_spin_orbit": "direct, or nearly so", "least_direct_gap_with_spin_orbit_eV": 6.47}, "structure": {"cell": {"a": 7.338, "c": 18.928}, "sites": [["Rb", "3a", 0, 0, 0], ["Na", "3a", 0, 0, 0.2187], ["Na", "3a", 0, 0, 0.7277], ["Ac", "3a", 0, 0, 0.5219], ["Cl", "9b", 0.0381, 0.3417, 0.7991], ["Cl", "9b", 0.097, 0.7466, 0.295]], "relaxed_in": "r²SCAN+rVV10", "starting_structure": "a calculated one from the Alexandria database"}, "ground_state": {"method": "r²SCAN+rVV10", "program": "dft", "energy_above_hull_meV_per_atom": 88, "band_gap_eV": 5.71, "band_gap_with_spin_orbit_eV": 5.7, "magnetic_order": "none"}, "notes_on_the_results": {"on_the_method": {"known_error": "In our tests on 19 halides to which it gave over 6 eV, HSE06 was 2 eV narrower than the measured gap on average."}}, "run_times": {"this_property": ["HSE06 single point with band energies (10 atoms, 16 k-points, bands at 2 k-points): 30 s on 16 vCPUs (Intel Xeon).", "HSE06 single point (10 atoms, 16 k-points): 10 s on 16 vCPUs (Intel Xeon).", "HSE06+SOC single point (10 atoms, 16 k-points): 1.7 min on 32 vCPUs (AMD EPYC).", "Together these used 66 vCPU-minutes."]}}